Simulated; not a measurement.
{"step": "SiH3N(CH3)2* → SiH2N(CH3)2* + H*", "covered_by": "(Cp)*, 3 in the cell, or 1.9 a nm²", "abbreviations": {"Cp": "cyclopentadienyl, C5H5"}, "face": "NiSi(111)", "about": "Part of a network of reactions for the thermal atomic layer deposition of NiSi on itself. The slab was cut from the crystal at rev-vdW-DF2's lattice (a = 5.156, b = 3.364, c = 5.600 Å), and is 8.2 Å thick, with its lowest 57% of atoms held and Ni and Si outermost. In rev-vdW-DF2 it had the lowest surface energy, by only 1 to 3%, of 39 endings of 9 low-index faces that aren't polar, each in its smallest cell, at chemical potentials midway between those of the film's equilibria with its two neighbouring solids. In rev-vdW-DF2's tests of this slab with Cl, CO and an adatom, a finer k-mesh than the energies' moved an energy of adsorption by up to 0.01 eV (0.8%), a wider cell (where the site was the same) by 0.009 eV (0.7%), and more held layers by 0.03 eV (2.3%), where the percentages are of those energies' mean size.", "method": "Plane-wave PAW DFT in our DFT code. rev-vdW-DF2 made the structures and vibrations, from starts that learned potentials proposed, and r²SCAN+rVV10, optB88-vdW and RPBE are single points on those structures. optB88-vdW is close kin to rev-vdW-DF2, so their agreement shows little. RPBE has no dispersion, so it binds large fragments too weakly, to the slab and to each other. A star marks what is adsorbed. Energies are electronic, with no zero-point energy unless they say so. PET-MAD ran with D3 dispersion. The slab is Ni56Si64, with its lowest 68 atoms held, in a cell of 1.54 nm² by 25 Å, with a dipole correction. Its k-mesh is 2×2 shifted for structures and 3×3 shifted for energies, which are extrapolated from a Gaussian smearing of 0.2 eV. Each energy had a search for lower electronic states. rev-vdW-DF2's also tested for a magnet, and the other methods have spin only where it found one. In a bond or a structure the slab's atoms are marked (s) and the layer's (l), and z is from the slab's highest atom under the layer alone. Atoms count as bonded within 1.22 times the sum of their covalent radii plus 0.1 Å, and hollows of different stacking aren't told apart. Wavenumbers are with the slab held still, so by the reduced mass the stretch of a bond to one of its atoms is too low, by up to about half where that atom is much the lighter. The layer is held still too, so the stretch of a heavy atom's bond to one of its light atoms can be several times too low. The layer's copies are spectators, and whatever the equation names is added to them. Every structure has that same count, which stay whole on the slab but are arranged anew, and its energy is taken against the layer alone, as its own search arranged it, which needn't be the lowest way. What is added can squeeze the spectators into the rest of a small cell, which can cost more than on a wide face at this coverage. Only a metal atom that is added, bare or in a complex, may bond to spectators, and not if one of its ligands is their like. Any other bond to one counts as another species, and so as another step. Whether such a layer would form, or last at a process's temperature, isn't tested here. Each reactant and product is at its lowest found, in a cell of its own with the whole layer. But SiH3N(CH3)2* was sought by landing the free molecule, so a lower form may lie behind a barrier. A path may pass through such a form, and the values still count from the given one.", "the_layer_alone_in_rev-vdW-DF2": {"copies_by_their_bonds": {"C to 1 Si (×3)": 3}}, "search": "The learned potential PET-MAD began 18 scans and 40 guesses with the bonds half made, tried tops in 64 further arrangements of the spectators, and refined the lowest. DFT tried 3 of its lowest paths, and a lower one may exist. Moves between sites, of the spectators too, are taken to be faster than the step.", "known_errors": ["Against 15 barriers of small molecules on Ru, Rh, Ir and NiAl, derived from measurements (three are those of functionals that match molecular beams, one of them RPBE), the mean absolute error was 0.41 eV (46% of the mean size) in rev-vdW-DF2, 0.50 (55%) in r²SCAN+rVV10, 0.35 (39%) in optB88-vdW and 0.16 (18%) in RPBE. On average rev-vdW-DF2 put the 7 from the gas 0.56 eV (77%) too low, the 5 splittings on the surface 0.29 eV (31%) too low and the 3 recombinations 0.28 eV (22%) too high. In rev-vdW-DF2, 29 differences between them of over 0.2 eV (0.87 on average) were 58% off, and 86% had the right sign. So rev-vdW-DF2 missed our pass mark (0.2 eV and 25%, with differences under 50% off and 85% right in sign). RPBE met it. Trends between faces are barely tested. No measured case had a halogen, a precursor or a large ligand, or was on Mo or a silicide.", "That check is of clean faces. Among spectators only two values were checked, water's binding among O on Ru and CO's barrier to burning among O on Rh (with 0.44 of a layer, against the measured 0.5), and the mean absolute error was 0.18 eV (20% of the mean size) in rev-vdW-DF2, 0.33 (37%) in r²SCAN+rVV10, 0.18 (21%) in optB88-vdW and 0.27 (30%) in RPBE. These are too few for a pass.", "A lower arrangement may exist. A fragment that is no step's reactant has seldom had such a start.", "Of 161 random states and tops on covered faces, a search twice as long from another seed found one lower by over 0.1 eV for 29 (18%), by 1.12 eV at most, and only a higher one for 25. It found one for 1 of the 2 that had none.", "In 14 random cases with no spin in the narrower cells, VASP's r²SCAN+rVV10 gave the saddles' heights over their two ends within 0.008 eV of this program's on average (1.0% of their mean size), and 0.04 eV at worst."], "outcome": "The top is a saddle that was converged on DFT's forces, with a negative curvature along its mode. DFT relaxations from its two sides gave the structures before and after it. Those could stop at 0.05 eV/Å, so either may be a shelf and no true minimum. The saddle's mode hardly changes the reacting Si–H distance, so it's mainly another motion, such as a turn, a slide or an approach to the slab.", "top_above_the_reactants_eV": {"covered": {"rev-vdW-DF2": 0.11, "r²SCAN+rVV10": 0.1, "optB88-vdW": 0.15, "RPBE": 0.17, "range": "0.07 eV, 53% of their mean size (0.05 eV without RPBE)"}, "clean": {"rev-vdW-DF2": 0.08, "r²SCAN+rVV10": 0.06, "optB88-vdW": 0.13, "RPBE": 0.12}}, "top_above_the_free_molecule_eV": {"covered": {"rev-vdW-DF2": -0.62, "r²SCAN+rVV10": -0.77, "optB88-vdW": -0.76, "RPBE": 0.64, "range": "1.41 eV, 202% of their mean size (0.15 eV without RPBE)", "signs": "differ, but only by RPBE's"}, "clean": {"rev-vdW-DF2": -1.13, "r²SCAN+rVV10": -1.33, "optB88-vdW": -1.11, "RPBE": 0.03}}, "rise_of_the_top_from_the_clean_face_eV": {"rev-vdW-DF2": 0.51, "r²SCAN+rVV10": 0.56, "optB88-vdW": 0.35, "RPBE": 0.61, "range": "0.26 eV, 51% of their mean size (0.21 eV without RPBE)", "signs": "agree"}, "rates": {"about": "By transition-state theory, at kT/h over the highest in free energy of the top and the two sides, with no tunnelling, diffusion or count of equivalent paths. Where two fragments meet, a constant is per site, and is to be multiplied by both coverages. The adsorbate's atoms vibrate harmonically on a rigid slab, with imaginary modes and those under 50 cm⁻¹ raised to that, which understates the entropy of what is loosely bound. They leave out the layer's own vibrations and the entropy of its arrangements. The products apart have no energy here, so no rise to them is counted.", "°C": [200, 300, 400], "forward": {"rev-vdW-DF2_zero_point_change_to_the_top_eV": -0.03, "rev-vdW-DF2_prefactor_over_the_top_at_300_°C_per_s": "2.1e+12", "log10_rate_constant_per_s": {"rev-vdW-DF2": [11.4, 11.6, 11.7], "r²SCAN+rVV10": [11.5, 11.7, 11.8], "optB88-vdW": [11.0, 11.3, 11.4], "RPBE": [10.8, 11.1, 11.3], "range": [0.7, 0.6, 0.5], "range_without_RPBE": [0.5, 0.4, 0.4]}}, "from_the_gas": {"about": "Of an ideal gas that is trapped at every collision, and then either leaves or takes this step, on 15 sites a nm². It assumes a free way to where the path begins, which may be a ready hole in the layer, so the real chance may be orders of magnitude lower.", "collisions_per_site_and_s_at_10_Pa": [9300.0, 8500.0, 7800.0], "log10_chance_per_collision_if_the_way_in_is_free": {"rev-vdW-DF2": [-0.3, -1.0, -1.6], "r²SCAN+rVV10": [0.0, -0.2, -0.6], "optB88-vdW": [0.0, -0.2, -0.7], "RPBE": [-13.4, -12.0, -11.0], "range": [13.4, 11.8, 10.4], "range_without_RPBE": [0.3, 0.8, 1.0]}}}, "in_rev-vdW-DF2": {"apart": {"SiH3N(CH3)2*": "N to 1 Si", "H*": "H to 1 Si"}, "along_the_path": {"before": {"eV_against_the_top_on_the_structures_mesh": -0.09, "parting_Si10–H12_Å": 1.48, "bonded": "N to 1 Si"}, "top": {"eV_against_the_top_on_the_structures_mesh": 0.0, "parting_Si10–H12_Å": 1.51, "bonded": "N to 1 Si"}, "after": {"eV_against_the_top_on_the_structures_mesh": -0.49, "parting_Si10–H12_Å": 2.83, "bonded": "N to 1 Si; Si to 1 Ni and 2 Si; H to 1 Ni and 1 Si"}}, "at_the_top": {"bonds_to_the_slab_Å": {"N5–Si(s)": [2.05]}, "own_bonds_Å": {"C1–N5": 1.5, "N5–C6": 1.49, "N5–Si10": 1.83, "Si10–H11": 1.48, "Si10–H12": 1.51, "Si10–H13": 1.5}, "bader_charge_e": -0.07, "bader_charges_e": {"C1": 0.25, "N5": -1.5, "C6": 0.26, "Si10": 2.65}, "work_function_eV": {"the_layer_alone": 3.72, "with_it": 3.43}, "wavenumbers_cm-1": "39 87 95 126 174 194 228 286 307 314 347 424 584 617 653 771 828 873 908 997 1078 1093 1149 1205 1382 1406 1411 1422 1432 1439 1988 2085 2191 2918 2922 2996 3004 3009 3064", "to_the_nearest_spectators_Å": ["H7–H(l) 1.83", "H12–H(l) 2.11", "H3–H(l) 2.42"], "structure_Å": "C1 0.00 0.00 2.63; H2 -0.01 0.21 3.71; H3 0.09 -1.08 2.46; H4 0.86 0.48 2.13; N5 -1.27 0.50 2.01; C6 -1.57 1.88 2.47; H7 -0.79 2.56 2.13; H8 -1.63 1.91 3.57; H9 -2.53 2.21 2.03; Si10 -2.58 -0.66 2.54; H11 -3.90 0.02 2.47; H12 -2.38 -1.88 1.68; H13 -2.23 -0.94 3.97; Si(s) -1.04 0.37 -0.02; H(l) 0.61 3.75 2.07; H(l) -2.38 -3.90 2.29; H(l) 1.82 -2.74 2.10"}}, "notes": ["Some of the clean face's values are from a cell of another width.", "On the clean face, the saddle's mode hardly changes the reacting Si–H distance, so it's mainly another motion, such as a turn, a slide or an approach to the slab.", "In RPBE the reactant lies above the free molecule at this structure, so barriers and rates from that state mean little there."], "doubts": ["The barrier to getting through the layer from the gas has no estimate here, and may be what limits this step.", "Some of these results are doubtful; see the notes after them."], "notes_on_the_results": {"doubts": ["In rev-vdW-DF2 1 of 5 starts of SiH3N(CH3)2* didn't stay as they were. The lowest of those became SiH2N(CH3)2* + H*, 0.32 eV below the given state, which may be short-lived.", "In rev-vdW-DF2 1 of 5 starts of SiH3N(CH3)2* on the clean face didn't stay as they were. The lowest of those became SiH2N(CH3)2* + H*, 0.48 eV below the given state, which may be short-lived.", "On PET-MAD 13 of 112 starts of SiH3N(CH3)2* on the clean face broke up, so it may split as it lands. Its state is only the lowest that stayed whole.", "On a rigid slab the saddle has no imaginary mode, so its lowest one is left out of the rates."]}, "run_times": ["a search for a fragment's layers with the learned potential PET-MAD (200 atoms): 3,803 s on 16 vCPUs (AMD EPYC).", "anneals by molecular dynamics, and relaxations with a learned potential, and not DFT (150 atoms): 98 s on one shared H100.", "relaxations with a learned potential, and not DFT (150 atoms): 2 s on one shared H100.", "rev-vdW-DF2 relaxation of a slab in our DFT code, 4 runs (150 atoms): 101 to 175 s each on 16 vCPUs (AMD EPYC).", "rev-vdW-DF2 single point on a slab in our DFT code, with a search for lower electronic states, 4 runs (150 to 163 atoms): 44 to 1,708 s each on 16 vCPUs (AMD EPYC, Intel Xeon).", "a search for a fragment's poses with the learned potential PET-MAD (133 atoms): 1,913 s on 16 vCPUs (Intel Xeon).", "a search for a step's saddles with the learned potential PET-MAD, 2 runs (133 to 163 atoms): 2,851 to 3,442 s each on 16 vCPUs (AMD EPYC, Intel Xeon).", "a search for a fragment's poses among spectators with the learned potential PET-MAD (163 atoms): 3,928 s on 16 vCPUs (Intel Xeon).", "rev-vdW-DF2 search for a saddle and its ends in our DFT code, with the learned potential PET-MAD choosing the steps (163 atoms): 1,166 s on 16 vCPUs (AMD EPYC).", "r²SCAN+rVV10 single point on a slab in our DFT code, with a search for lower electronic states, 2 runs (150 to 163 atoms): 240 to 278 s each on 16 vCPUs (AMD EPYC).", "optB88-vdW single point on a slab in our DFT code, with a search for lower electronic states, 2 runs (150 to 163 atoms): 98 to 192 s each on 16 vCPUs (AMD EPYC, Intel Xeon).", "RPBE single point on a slab in our DFT code, with a search for lower electronic states, 2 runs (150 to 163 atoms): 214 to 289 s each on 16 vCPUs (Intel Xeon).", "rev-vdW-DF2 force constants of an adsorbate by finite differences in our DFT code, 3 runs (163 atoms): 673 to 3,359 s each on 16 vCPUs (AMD EPYC, Intel Xeon)."]}